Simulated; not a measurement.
{"formula": "Ca2W3O8", "space_group": "Cm", "property": "band gap", "method": {"name": "HSE06, without phonons or spin–orbit coupling, but for the values that name the coupling", "program": "dft", "known_error": "In our tests on 150 semiconductors to which it gave 1 to 4 eV, HSE06 missed the measured gap by 0.3 eV on average, and was up to about 1 eV too narrow in ionic ones."}, "notes": ["HSE06's band edges were sought on its k-mesh, at points where the ground state's bands lie at or near their edges, and where its own levels pointed to a narrower gap. So a place that symmetry doesn't fix is usually taken from those bands, and is only rough.", "Coordinates of k are in the reciprocal axes of the conventional cell.", "The remaining notes are on the crystal's structure and ground state.", "A U works against bonds between atoms of Mo or W, and favours moments in their place: in our tests with r²SCAN, it removed the pairs of MoO₂'s measured structure, and took the real La₂Mo₂O₇ from 9 to 67 meV per atom above the hull. This crystal has such bonds, so its energy above the hull is probably too high."], "caution": "The crystal's structure or ground state is in some doubt; see the notes after the results.", "values": {"band_gap_eV": 1.98, "gap_type": "indirect", "valence_top_at": "near k = (0.5, 0, 0.08)", "conduction_bottom_at": "near k = (0.05, 0.48, −0.27)", "least_direct_gap_eV": 2.29, "least_direct_gap_at": "Γ", "band_gap_with_spin_orbit_eV": 1.96}, "structure": {"cell": {"a": 11.528, "b": 5.834, "c": 5.065, "beta": 105.64}, "sites": [["Ca", "2a", 0, 0, 0], ["Ca", "2a", 0.4416, 0, 0.3269], ["W", "2a", 0.714, 0, 0.0996], ["W", "4b", 0.2142, 0.2694, 0.6687], ["O", "2a", 0.1162, 0, 0.7185], ["O", "2a", 0.3082, 0, 0.5777], ["O", "2a", 0.5797, 0, 0.7378], ["O", "2a", 0.8195, 0, 0.5308], ["O", "4b", 0.117, 0.2771, 0.2647], ["O", "4b", 0.3333, 0.2698, 0.0352]], "relaxed_in": "r²SCAN+U (U = 3 eV on W)", "starting_structure": "a calculated one from the Open Quantum Materials Database"}, "ground_state": {"method": "r²SCAN+U", "program": "dft", "energy_above_hull_meV_per_atom": 170, "band_gap_eV": 1.77, "band_gap_with_spin_orbit_eV": 1.74, "magnetic_order": "none"}, "notes_on_the_results": {"notes": ["The gap with spin–orbit coupling is HSE06's, less the 0.02 eV that the coupling takes from the gap in r²SCAN on this structure.", "The remaining notes are on the crystal's structure and ground state.", "The lowest calculated mixture of competing phases rests on the fitted energy of W, with which that metal's compounds are usually off by 0.1 eV for each of its atoms, and seldom by over 0.3. Alloys and other metal-rich compounds of W are left out in r²SCAN+U, and one of them might lower the mixture."]}, "run_times": {"this_property": ["HSE06 single point with band energies (13 atoms, 60 k-points, bands at 7 k-points): 39 s on 16 vCPUs (Intel Xeon).", "r²SCAN single point, 2 runs (13 atoms): 11 s (60 k-points) and 22 s (256 k-points) on 4 vCPUs (AMD EPYC).", "r²SCAN single point with band energies (13 atoms, 60 k-points, bands at 118 k-points): 13 s on 16 vCPUs (AMD EPYC).", "r²SCAN single point with band energies (13 atoms, 60 k-points, bands at 84 k-points): 24 s on 4 vCPUs (AMD EPYC).", "r²SCAN+SOC single point with band energies (13 atoms, 60 k-points, with a search for the band edges over many further k-points): 41 s on 16 vCPUs (AMD EPYC).", "Together these used 29 vCPU-minutes.", "Of these, the runs added for a hybrid functional (methods run: HSE06) used 10 vCPU-minutes.", "Of these, the runs added for a study of the band edges with spin–orbit coupling (methods run: r²SCAN, r²SCAN+SOC) used 18 vCPU-minutes.", "A calculation may also rest on runs that weren't added for it."]}}